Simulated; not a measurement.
{"formula": "C7H5Cl2FN2O3", "space_group": "P-1", "property": "relaxed structure and formation energy", "method": {"name": "r²SCAN+rVV10", "program": "dft", "known_error": "On molecular and organic crystals with hydrogen in our tests, none with a Hubbard U, it put 14 formation energies 0.1 eV per atom below their measured enthalpies, and made volumes 5% too small, on average. Its competing phases and elements may have used any of our builds. Put on one zero, their energies agreed within 0.13 meV per atom in nine of ten, but about one magnetic run in fifty ended in another state."}, "notes": ["The hull is built from a list of measured and predicted phases of these elements, in the same method. Most of those were relaxed by a learned potential and then loosely by DFT, which in a few left the potential's cell as it was.", "The formation energy leaves out zero-point energy, which matters with so much hydrogen, and in our tests those of compounds rich in N–H bonds lay 0.06 to 0.19 eV per atom below their measured enthalpies.", "The cohesive energy is relative to free atoms, and not to free molecules.", "An organic compound can lie far above the hull and still keep, since its bonds change only over high barriers.", "The groups are judged by their atoms' distances, and leave out bonds to metals.", "A label such as C1 counts that element's sites, in the structure's order.", "The formation energy is relative to graphite, H₂ molecules, O₂ molecules, N₂ molecules, Cl₂ molecules and F₂ molecules.", "Our list of phases has no other structure of this formula, so none was compared.", "In a crystal of molecules, the gap in r²SCAN+rVV10 was typically 35 to 45% narrower than by G₀W₀ in our tests."], "structure": {"cell": {"a": 6.928, "b": 7.521, "c": 8.856, "alpha": 87.72, "beta": 80.5, "gamma": 72.69}, "sites": [["C", "2i", 0.0615, 0.2612, 0.3807], ["C", "2i", 0.1653, 0.4236, 0.1638], ["C", "2i", 0.1769, 0.5909, 0.0957], ["C", "2i", 0.2607, 0.1438, 0.4254], ["C", "2i", 0.2692, 0.592, 0.9424], ["C", "2i", 0.3207, 0.2631, 0.9459], ["C", "2i", 0.3412, 0.4184, 0.8651], ["H", "2i", 0.0079, 0.1798, 0.3066], ["H", "2i", 0.0513, 0.6998, 0.5155], ["H", "2i", 0.2526, 0.8653, 0.9359], ["H", "2i", 0.3924, 0.7399, 0.7769], ["H", "2i", 0.3745, 0.9287, 0.5387], ["O", "2i", 0.0772, 0.4305, 0.3116], ["O", "2i", 0.2402, -0.0014, 0.5053], ["O", "2i", 0.4223, 0.1829, 0.3928], ["N", "2i", 0.2363, 0.2612, 0.0898], ["N", "2i", 0.284, 0.75, 0.8707], ["Cl", "2i", 0.0788, 0.7982, 0.1966], ["Cl", "2i", 0.4461, 0.4064, 0.6745], ["F", "2i", 0.3924, 0.0975, 0.8743]], "relaxed_in": "r²SCAN+rVV10", "before_relaxation": {"source": "a measured one from the Crystallography Open Database", "space_group": "P-1", "cell": {"a": 7.112, "b": 7.613, "c": 8.941, "alpha": 86.93, "beta": 80.35, "gamma": 72.59}, "sites": [["C", "2i", 0.0683, 0.2624, 0.3816], ["C", "2i", 0.1679, 0.4235, 0.1633], ["C", "2i", 0.1811, 0.5883, 0.0948], ["C", "2i", 0.2634, 0.1468, 0.4252], ["C", "2i", 0.2693, 0.5898, 0.9428], ["C", "2i", 0.3133, 0.2671, 0.9488], ["C", "2i", 0.3356, 0.4193, 0.8676], ["H", "2i", 0.0248, 0.1917, 0.3114], ["H", "2i", 0.0345, 0.71, 0.5264], ["H", "2i", 0.2414, 0.8515, 0.9187], ["H", "2i", 0.3429, 0.7417, 0.7745], ["H", "2i", 0.3515, 0.9408, 0.5295], ["O", "2i", 0.0833, 0.4308, 0.3106], ["O", "2i", 0.2419, 0.001, 0.5037], ["O", "2i", 0.4195, 0.1849, 0.3945], ["N", "2i", 0.233, 0.2632, 0.0917], ["N", "2i", 0.2865, 0.7458, 0.8702], ["Cl", "2i", 0.0902, 0.7919, 0.1939], ["Cl", "2i", 0.437, 0.4076, 0.6786], ["F", "2i", 0.3785, 0.1039, 0.8784]]}}, "values": {"formation_energy_eV_per_atom": -0.497, "energy_above_hull_meV_per_atom": 223, "cohesive_energy_eV_per_atom": 4.86, "band_gap_eV": 3.91, "gap_is_direct": false, "least_direct_gap_eV": 3.94, "density_g_per_cm3": 1.95, "volume_Å3_per_atom": 10.86, "magnetic_order": "none", "covalent_groups_of_non_metals_per_formula_unit": {"C7H5Cl2FN2O3": 1}, "dimensions_of_bonding": 0, "is_polar": false, "nearest_neighbours_Å": {"H–N": 1.01, "H–O": 1.01, "C–H": 1.09, "C–O": 1.23, "C–N": 1.31, "C–F": 1.34, "C–C": 1.38, "C–Cl": 1.72}, "neighbours": {"C1": "2 H at 1.09 Å (109° apart), 1 O at 1.42 Å and 1 C at 1.51 Å (O–C–C 112°)", "C2": "1 N at 1.33 Å, 1 O at 1.35 Å and 1 C at 1.39 Å", "C3 and C7": "2 C at 1.38 to 1.41 Å (118 to 120° apart) and 1 Cl at 1.72 Å", "C4": "2 O at 1.23 and 1.31 Å (124° apart) and 1 C at 1.51 Å", "C5": "1 N at 1.35 Å and 2 C at 1.40 and 1.41 Å", "C6": "1 N at 1.31 Å, 1 F at 1.34 Å and 1 C at 1.38 Å", "H1 and H2": "1 C at 1.09 Å", "H3": "1 N at 1.01 Å, facing 1 F at 2.25 Å (N–H···F 124°)", "H4": "1 N at 1.01 Å, facing 1 O at 2.00 Å (N–H···O 160°)", "H5": "1 O at 1.01 Å, facing 1 O at 1.61 Å (O–H···O 175°)", "O1": "2 C at 1.35 and 1.42 Å (118° apart)", "O2": "1 H at 1.01 Å and 1 C at 1.31 Å", "O3": "1 C at 1.23 Å", "N1": "2 C at 1.31 and 1.33 Å (117° apart)", "N2": "2 H at 1.01 Å (115° apart) and 1 C at 1.35 Å", "Cl1 and Cl2": "1 C at 1.72 Å", "F": "1 C at 1.34 Å"}, "lowest_mixture_of_other_formulas": [{"formula": "NH4Cl", "space_group": "P-43m", "share_of_atoms": 0.375, "formation_energy_eV_per_atom": -0.706, "structure_is_from": "the Materials Project"}, {"formula": "C", "share_of_atoms": 0.25}, {"formula": "CO2", "space_group": "Pa-3", "share_of_atoms": 0.225, "formation_energy_eV_per_atom": -1.384, "structure_is_from": "the Materials Project"}, {"formula": "CF4", "space_group": "C2/c", "share_of_atoms": 0.062, "formation_energy_eV_per_atom": -2.036, "structure_is_from": "the Materials Project"}, {"formula": "C2Cl6", "space_group": "Pnma", "share_of_atoms": 0.05, "formation_energy_eV_per_atom": -0.301, "structure_is_from": "the Materials Project"}, {"formula": "N2", "space_group": "P4_2/mnm", "share_of_atoms": 0.037, "formation_energy_eV_per_atom": -0.047, "structure_is_from": "the Materials Project"}], "energy_above_that_mixture_meV_per_atom": 223}, "measured": ["Measured at 173 K: a = 7.112 Å, b = 7.613 Å, c = 8.941 Å, α = 86.93°, β = 80.35° and γ = 72.59° (Park et al., Acta Crystallographica E, 2016; COD 2241960). The relaxed volume is 4.6% smaller. In the measured cell, the relaxed fractional coordinates put every atom but H within 0.10 Å of its measured place, and every H within 0.36 Å. A measured place of H is often rough, above all where it was found with X-rays, which hardly see H and put it too near the atom that it is bonded to.", "Measured: volume 11.38 Å³/atom (173 K, diffraction)."], "notes_on_the_results": {"notes": ["DFT reaches this structure both by itself and after a learned potential has taken the relaxation's first steps. No distortion of lower symmetry was looked for, except any that an order of spins or orbitals brings, so the crystal may be unstable against one.", "The strongest bonds, judged by their lengths, form separate C₇H₅O₃N₂Cl₂F groups, and the shortest contact between those is H–O at 1.61 Å. Between atoms other than H it is O–O at 2.62 Å.", "No moments survive from a start with parallel spins.", "The band gap is indirect, from a point near k = (0.04, −0.21, 0.17) to the zone-boundary point k = (0, 0, 0.5). The least direct gap lies at the zone-boundary point k = (0, 0, 0.5). Here k is in the reciprocal axes of the conventional cell."]}, "run_times": {"relaxation_and_ground_state": ["The learned potential PET-MAD, first guess at the structure, which DFT may not use (40 atoms): 18 s on 4 vCPUs (Intel Xeon).", "r²SCAN+rVV10 single point, 2 runs (40 atoms, 24 k-points, spin-polarised): 12 s each on 16 vCPUs (AMD EPYC).", "r²SCAN+rVV10 relaxation, 4 runs (40 atoms): from 17 s (18 k-points, 8 steps) to 46 s (24 k-points, 15 steps) on 16 vCPUs (AMD EPYC), summing to 1.8 min.", "r²SCAN+rVV10 single point with band energies, 2 runs (40 atoms, 24 k-points): 14 s (bands at 37 k-points) and 20 s (bands at 93 k-points) on 16 vCPUs (AMD EPYC).", "Together these used 46 vCPU-minutes."]}}